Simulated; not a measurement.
{"formula": "MgCdO2", "space_group": "I-42d", "property": "Raman spectrum", "method": {"name": "harmonic modes at Γ, from force constants, Born charges and Raman tensors by perturbation theory in r²SCAN, with Placzek's formula for a powder's areas at 532 nm and 300 K, off resonance", "program": "The DFT code, with our own scripts for the modes, their symmetries and their areas", "known_error": "In our tests on 40 insulators, half of 110 measured Raman lines were met within 1.4%, and nine in ten within 7%; the line of largest area was the one that is measured strongest in 8 of 10 crystals (whose spectra we took from memory), and no efficiency was set against a measured one."}, "notes": ["Strongest means of largest area. Widths aren't calculated, and a narrow line may stand taller.", "Only a few kinds of bond are examined in naming a mode's motion, so it may also stretch others.", "Stability away from Γ wasn't calculated.", "The remaining notes are on the crystal's structure and ground state.", "The gap of an oxide of Zn, Cd, In or tetravalent Sn in r²SCAN is often half the real one."], "caution": "Some of these results are doubtful; see the notes after them.", "structure": {"cell": {"a": 4.856, "c": 9.39}, "sites": [["Mg", "4a", 0, 0, 0], ["Cd", "4b", 0, 0, 0.5], ["O", "8d", 0.2089, 0.25, 0.125]], "relaxed_in": "r²SCAN", "starting_structure": "a calculated one from the Alexandria database"}, "values": {"lines_allowed_by_symmetry": 13, "strongest_line_cm-1": 478, "strongest_line_percent_of_area": 37, "strongest_line_efficiency_1e-9_per_cm_per_sr": 46, "total_efficiency_1e-9_per_cm_per_sr": 130, "lines": [{"frequency_cm-1": 102, "symmetry": "E", "area_percent_of_strongest": 35, "kinetic_energy_and_motion": "Cd 89%"}, {"frequency_cm-1": 120, "symmetry": "B1", "area_percent_of_strongest": "<1", "kinetic_energy_and_motion": "Cd 93%"}, {"frequency_cm-1": 161, "symmetry": "B2", "area_percent_of_strongest": 19, "kinetic_energy_and_motion": "Mg 41%, Cd 31%, O 29%"}, {"frequency_cm-1": 222, "symmetry": "E", "area_percent_of_strongest": 12, "kinetic_energy_and_motion": "Mg 44%, O 29%, Cd 27%"}, {"frequency_cm-1": 323, "symmetry": "E", "area_percent_of_strongest": 13, "kinetic_energy_and_motion": "Mg 62%, O 29%"}, {"frequency_cm-1": 378, "symmetry": "B1", "area_percent_of_strongest": "<1", "kinetic_energy_and_motion": "Mg 68%, O 26%"}, {"frequency_cm-1": 385, "symmetry": "E", "area_percent_of_strongest": 51, "kinetic_energy_and_motion": "O 90%"}, {"frequency_cm-1": 394, "symmetry": "B2", "area_percent_of_strongest": 18, "kinetic_energy_and_motion": "O 85%"}, {"frequency_cm-1": 468, "symmetry": "E", "area_percent_of_strongest": 8, "kinetic_energy_and_motion": "O 58%, Mg 41%; stretches Mg–O"}, {"frequency_cm-1": 478, "symmetry": "A1", "area_percent_of_strongest": 100, "kinetic_energy_and_motion": "O 100%"}, {"frequency_cm-1": 494, "symmetry": "B1", "area_percent_of_strongest": 10, "kinetic_energy_and_motion": "O 70%, Mg 29%; stretches Mg–O"}, {"frequency_cm-1": 537, "symmetry": "E", "area_percent_of_strongest": 5, "kinetic_energy_and_motion": "O 66%, Mg 33%; stretches Mg–O"}, {"frequency_cm-1": 550, "symmetry": "B2", "area_percent_of_strongest": 2, "kinetic_energy_and_motion": "O 68%, Mg 32%; stretches Mg–O"}], "optical_modes_by_where_symmetry_allows_them": {"Raman": "A1 + 3B1", "Raman and infrared": "3B2 + 6E", "neither Raman nor infrared": "2A2"}, "mean_electronic_permittivity": 3.88}, "ground_state": {"method": "r²SCAN", "program": "dft", "energy_above_hull_meV_per_atom": 111, "magnetic_order": "none"}, "notes_on_the_results": {"notes": ["In the vibration at 478 cm⁻¹, with the largest move of an atom taken as 0.1 Å, the first-order changes of length include +0.05 Å for Mg–O (1.97 Å long) and −0.06 Å for Cd–O (2.20 Å long).", "With a least direct gap of only 1.67 eV in r²SCAN, the Raman strengths are rough, and in our test a gap of 1.2 eV gave ZnO the wrong strongest line. They grow fast as a gap narrows, so any error in the gap shows in them, and a laser of 2.33 eV that is near the real gap, or above it, gives other strengths, by resonance.", "Polar modes are given at their transverse frequencies, with only the Raman area that is scattered within about 15 cm⁻¹ of those. Their longitudinal and oblique waves scatter at other frequencies, up to 624 cm⁻¹, and are left out of the lines, the total and the shares.", "The remaining notes are on the crystal's structure and ground state.", "Another structure of this formula, one from OQMD in space group R-3m, lies 53 meV per atom below the crystal."]}, "run_times": {"this_property": ["r²SCAN DFPT Γ-point phonons, permittivity and Born charges with their ground state (8 atoms, 128 k-points, further k-points of its own for the field's response): 21 s on 16 vCPUs (Intel Xeon).", "r²SCAN DFPT Raman tensors and χ⁽²⁾ with their ground state (8 atoms, 5×5×5 k-mesh, 8×8×8 k-mesh for the density and further k-points of its own for the field's response): 2.4 min on 16 vCPUs (Intel Xeon).", "Together these used 44 vCPU-minutes."]}}